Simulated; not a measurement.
{"formula": "Ba3Cu2O5", "space_group": "Immm", "property": "magnetic ordering temperature, exchange couplings and magnons", "method": {"name": "r²SCAN linear response, with a classical Monte Carlo", "program": "The DFT code and UppASD 6.0.2"}, "notes": ["The spins are turned slightly, with all the electrons free to relax, and the energy is mapped on E = −Σ J e·e over pairs of unit vectors, so a positive J favours parallel spins.", "The Curie–Weiss temperature is much rougher than an ordering temperature, and can have the wrong sign where couplings compete.", "A coupling's neighbours are the number of such pairs that an atom of its first site has, on average.", "With the same couplings, quantum spins S would have mean-field and Curie–Weiss temperatures (S + 1)/S times as large as these classical ones.", "The remaining notes are on the crystal's structure and ground state.", "r²SCAN can choose the wrong magnetic order, or give one to a crystal that really has none."], "caution": "Some of these results are doubtful; see the notes after them.", "structure": {"cell": {"a": 3.806, "b": 4.063, "c": 21.003}, "sites": [["Ba", "2a", 0, 0, 0], ["Ba", "4i", 0, 0, 0.1845], ["Cu", "4i", 0, 0, 0.4065], ["O", "2c", 0.5, 0.5, 0], ["O", "4i", 0, 0, 0.3147], ["O", "4j", 0.5, 0, 0.095]], "relaxed_in": "r²SCAN", "starting_structure": "a calculated one, made by putting other elements into a structure from the Materials Project or the Crystallography Open Database and relaxing it with the learned potential PET-OMat"}, "values": {"neel_temperature_K": null, "mean_field_temperature_K": 412, "curie_weiss_temperature_K": -314, "model_keeps_the_order": true, "magnon_bandwidth_meV": 388, "fastest_magnon_speed_km_per_s": 250, "mean_spins_with_what_they_induce_μB": {"Cu": 0.56}, "chief_couplings": [{"pair": "Cu–Cu", "distance_Å": 3.81, "neighbours": 2, "spins": "opposed", "J_meV": -0.34}, {"pair": "Cu–Cu", "distance_Å": 3.93, "neighbours": 1, "spins": "opposed", "J_meV": -4.1}, {"pair": "Cu–Cu", "distance_Å": 4.06, "neighbours": 2, "spins": "opposed", "J_meV": -40.5}, {"pair": "Cu–Cu", "distance_Å": 5.65, "neighbours": 2, "spins": "parallel", "J_meV": 5.6}, {"pair": "Cu–Cu", "distance_Å": 9.03, "neighbours": 2, "spins": "opposed", "J_meV": -5.0}]}, "ground_state": {"method": "r²SCAN", "program": "dft", "energy_above_hull_meV_per_atom": 26, "magnetic_order": "antiferromagnetic"}, "notes_on_the_results": {"notes": ["In this calculation it is an insulator.", "All of one atom's couplings add up to: Cu +107 meV. In such a sum each counts as positive where it favours this order. The model fades them out between 7 and 14 Å, and each sum is of the faded ones, though the chief couplings are given whole. In the model, parallel spins lie 94 meV per spin above this order, with the structure held.", "In the model this order is stable against every small turn, so no spiral, canting or other order lies lower.", "In a classical Monte Carlo (UppASD) it orders at 66 K, against 412 K in mean field. Its couplings of over a twentieth of the strongest join the spins only into chains. The Monte Carlo's figure then rests on what little holds the order together, and on the shape of the sample that was simulated, so it isn't given as a value. Whether and where the real crystal orders would also depend on quantum fluctuations and on the anisotropy, which is left out.", "The magnons are from linear spin-wave theory without anisotropy. The long waves' speed in the slowest direction couldn't be settled.", "The response is on a k-mesh of 108 points, with a smearing of 0.05 eV.", "On Cu, r²SCAN's magnons are probably too high, as Sr₂CuO₂Cl₂'s are by nearly half.", "The remaining notes are on the crystal's structure and ground state.", "Without a U, the gap in r²SCAN of a compound with moments on an open d shell can be several times too narrow."]}, "run_times": {"this_property": ["r²SCAN single point (20 atoms, 48 k-points, spin-polarised, light settings): 8 s on 16 vCPUs (AMD EPYC).", "r²SCAN single point with exchange couplings (20 atoms, 108 k-points, spin-polarised): 2.2 min on 16 vCPUs (Intel Xeon).", "UppASD, classical Heisenberg Monte Carlo temperature scan with the model's ground state and spin waves (4 spins and 274 couplings per cell, supercells of some thousands of spins): 2.9 min on 2 vCPUs (AMD EPYC).", "Together these used 44 vCPU-minutes."]}}